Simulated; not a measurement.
{"formula": "Hg3CrO2F6", "space_group": "C2/m", "property": "band gap", "method": {"name": "HSE06, without phonons or spin–orbit coupling, but for the values that name the coupling", "program": "dft", "known_error": "In our tests on 44 magnetic insulators of 3d metals, HSE06 missed the measured gap, mostly an edge of absorption, by 0.7 eV on average, and was usually too wide."}, "notes": ["Whether the gap is direct is judged in the zone of the magnetic cell, which is twice as large as the crystal's primitive cell and folds its bands.", "Excitations within a partly filled d shell can absorb light far below this gap.", "That is with the moments along c, and is only an estimate, since a magnet's band edges may be other states in the two methods.", "The remaining notes are on the crystal's structure and ground state.", "r²SCAN+U+rVV10 can choose the wrong magnetic order, or give one to a crystal that really has none."], "caution": "The crystal's structure or ground state is in some doubt; see the notes after the results.", "structure": {"cell": {"a": 12.266, "b": 6.784, "c": 4.518, "beta": 107.07}, "sites": [["Hg", "2a", 0, 0, 0], ["Hg", "4e", 0.25, 0.25, 0], ["Cr", "2d", 0, 0.5, 0.5], ["O", "4i", 0.1704, 0, 0.0769], ["F", "4i", 0.4128, 0, 0.0988], ["F", "8j", 0.0929, 0.3042, 0.428]], "relaxed_in": "r²SCAN+U+rVV10 (U = 1 eV on Cr)", "starting_structure": "a calculated one from the Alexandria database"}, "values": {"band_gap_eV": 2.52, "gap_type": "direct", "least_direct_gap_eV": 2.52, "band_gap_with_spin_orbit_eV": 2.47, "sizes_of_the_largest_moments_within_atomic_spheres_μB": {"Cr": 1.64}}, "ground_state": {"method": "r²SCAN+U+rVV10", "program": "dft", "energy_above_hull_meV_per_atom": 44, "band_gap_eV": 0.95, "band_gap_with_spin_orbit_eV": 0.9, "magnetic_order": "antiferromagnetic", "kind_of_order_is_decided_in_this_method": false}, "notes_on_the_results": {"notes": ["The gap with spin–orbit coupling is HSE06's, less the 0.05 eV that the coupling takes from the gap in r²SCAN+U+rVV10 on this structure.", "The remaining notes are on the crystal's structure and ground state.", "The magnetic order is undecided, since the lowest states are too close to rank with confidence.", "The gap depends on the order: in r²SCAN+U+rVV10 and on the same k-points, another state, with a net moment of 2.0 μB per formula unit, has a gap that is 0.23 eV narrower."]}, "run_times": {"this_property": ["HSE06 single point with band energies (24 atoms, 3×3×3 k-mesh, bands at 7 k-points, spin-polarised): 3.2 min on 16 vCPUs (Intel Xeon)."]}}